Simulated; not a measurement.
{"formula": "Pb5CdBr12", "space_group": "C2/m", "property": "electric field gradients and quadrupole couplings", "method": {"name": "r²SCAN+rVV10", "program": "dft", "known_error": "In our tests on 74 crystals, 83 quadrupole couplings of various elements lay typically 10% from the measured ones, and within 25% four times in five, though small ones can be far off."}, "notes": ["The gradients are for atoms at rest. Vzz is the tensor's principal value of largest size. A coupling is the size of eQVzz/h, for the isotope's tabulated quadrupole moment Q (Stone, IAEA, INDC(NDS)-0833, 2021). A site's number counts its element's sites in the structure's order.", "Spin–orbit coupling is left out, which can move the gradients at and beside Pb. In our tests it moved some heavy elements' by next to nothing, and Bi's in Bi₂Se₃ by over half.", "We haven't compared a gradient at Pb1, Pb2 and Pb3 with measurement, so the known error doesn't cover it.", "The remaining notes are on the crystal's structure and ground state.", "Without spin–orbit coupling, the gap in r²SCAN+rVV10 of a halide of Tl or Pb is typically about 10% too narrow.", "With spin–orbit coupling a gap in r²SCAN+rVV10 is usually too narrow, so it needn't be nearer the real one than the gap without."], "structure": {"cell": {"a": 7.514, "b": 13.013, "c": 12.772, "beta": 101.31}, "sites": [["Pb", "2a", 0, 0, 0], ["Pb", "4g", 0, 0.3325, 0], ["Pb", "4h", 0, 0.1667, 0.5], ["Cd", "2d", 0, 0.5, 0.5], ["Br", "4i", 0.2341, 0, 0.6261], ["Br", "4i", 0.3791, 0, 0.1339], ["Br", "8j", 0.1962, 0.3459, 0.6263], ["Br", "8j", 0.1214, 0.1661, 0.8621]], "relaxed_in": "r²SCAN+rVV10", "starting_structure": "a calculated one from the Alexandria database"}, "values": {"sites": {"Pb1": {"Vzz_1e21_V_per_m2": 4.16, "asymmetry": 0.51}, "Pb2": {"Vzz_1e21_V_per_m2": 4.13, "asymmetry": 0.25}, "Pb3": {"Vzz_1e21_V_per_m2": 8.23, "asymmetry": 0.01}, "Cd": {"Vzz_1e21_V_per_m2": 1.22, "asymmetry": 0.09}, "Br1": {"Vzz_1e21_V_per_m2": 6.7, "asymmetry": 0.63, "Vzz_axis": "at 29° to its shortest bond (to Cd)", "isotope": "79Br", "quadrupole_coupling_size_MHz": 50.0, "highest_NQR_line_MHz": 26.6}, "Br2": {"Vzz_1e21_V_per_m2": -1.18, "asymmetry": 0.56, "Vzz_axis": "at 55° to its shortest bond (to Pb)", "isotope": "79Br", "quadrupole_coupling_size_MHz": 8.79, "highest_NQR_line_MHz": 4.61}, "Br3": {"Vzz_1e21_V_per_m2": 6.6, "asymmetry": 0.63, "Vzz_axis": "at 30° to its shortest bond (to Cd)", "isotope": "79Br", "quadrupole_coupling_size_MHz": 49.2, "highest_NQR_line_MHz": 26.2}, "Br4": {"Vzz_1e21_V_per_m2": -0.51, "asymmetry": 0.55, "Vzz_axis": "at 33° to its shortest bond (to Pb)", "isotope": "79Br", "quadrupole_coupling_size_MHz": 3.83, "highest_NQR_line_MHz": 2.01}}}, "ground_state": {"method": "r²SCAN+rVV10", "program": "dft", "energy_above_hull_meV_per_atom": 39, "magnetic_order": "none"}, "notes_on_the_results": {"notes": ["By Löwdin's projections, Br1's p orbital along the axis of Vzz holds 1.81 electrons, and the two across it 1.82 each on average; Br2's p orbital along the axis of Vzz holds 1.80 electrons, and the two across it 1.78 each on average; Br3's p orbital along the axis of Vzz holds 1.81 electrons, and the two across it 1.82 each on average. These counts move charge from anions to cations, so they compare only between sites with like neighbours, and to about 0.03 electron. In our tests an imbalance of under 0.2 electron followed the gradient poorly."]}, "run_times": {"this_property": ["r²SCAN+rVV10 single point with electric field gradients (18 atoms, 63 k-points): 16 s on 16 vCPUs (Intel Xeon).", "r²SCAN+rVV10 single point (18 atoms, 63 k-points): 25 s on 16 vCPUs (Intel Xeon).", "Together these used 11 vCPU-minutes."]}}